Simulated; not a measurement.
{"formula": "Ta", "space_group": "Im-3m", "property": "relaxed structure and ground state", "method": {"name": "OFR2", "program": "VASP 6.6.1", "in_general": "The crystal is relaxed with density functional theory in VASP, a plane-wave PAW code, using OFR2, a meta-GGA functional that takes the density's Laplacian in place of the orbitals' kinetic energy, with spin. DFT starts from a learned potential's guess (PET-MAD or PET-OMat) where that lies near the starting structure, and from the starting structure too where the guess goes far. A few collinear magnetic orders are tried wherever a moment survives, and the relaxation keeps the starting symmetry unless such an order lowers it. All this is at 0 K, for perfectly ordered crystals, without zero-point energy, spin–orbit coupling, a Hubbard U or long-range dispersion forces. VASP gives the energies, forces and stresses, and our own optimiser moves the atoms and the cell, with the stress corrected for the finite cutoff. In our tests 14 of 17 magnets with up to four atoms gave a result, for 4 to 38 core-hours each, and most larger ones hadn't after three hours on 16 CPUs. Its stress missed its energy's slope by enough to move the volumes of elemental H, Mn and Fe by 4 to 5%, and its forces on Zr were noisy by up to 0.08 eV/Å. Two elements that it doesn't take here converged in it to energies that seem too low by over 0.1 eV per atom, and a compound could do the same."}, "values": {"volume_Å3_per_atom": 17.73, "density_g_per_cm3": 16.95, "formation_energy_eV_per_atom": 0.0, "band_gap_eV": 0.0, "magnetic_order": "none"}, "structure": {"cell": {"a": 3.285}, "sites": [["Ta", "2a", 0, 0, 0]], "relaxed_in": "OFR2", "starting_structure": "a measured one from the Crystallography Open Database", "before_relaxation": {"space_group": "Im-3m", "cell": {"a": 3.303}, "sites": [["Ta", "2a", 0, 0, 0]]}}, "measured": ["Measured at an unlisted temperature: a = 3.303 Å (Mueller, Scripta Metallurgica, 1977; COD 1541266). The relaxed volume is 1.6% smaller."], "notes_on_the_results": {"notes": ["Relaxed Ta: space group Im-3m, 1 atom in the primitive cell, 17.73 Å³ per atom, 16.95 g/cm³", "Neighbours: Ta has 14 Ta (8 at 2.85 and 6 at 3.29 Å).", "Formation energy: 0.000 eV per atom, from bcc Ta (space group Im-3m).", "Magnetism: no moments. No lower state came from starting with parallel or opposed spins.", "Band gap (OFR2): none, so it is a metal. The density of states at the Fermi level, averaged over about 0.1 eV, is 1.30 per eV per atom."]}, "run_times": {"this_calculation": ["VASP, OFR2 single point, 6 runs (light settings): from 21 s (1 atom, 2,048 k-points) to 70 s (2 atoms, 1,024 k-points, spin-polarised) on 4 vCPUs, summing to 3.6 min.", "The learned potential PET-OMat, finite-difference Hessian to precondition DFT's relaxation, 2 runs (1 atom): 10 to 12 s each on 4 vCPUs.", "VASP, OFR2 relaxation, 2 runs (1 atom, 3 steps): 83 s (14×14×14 k-mesh) and 98 s (19×19×19 k-mesh) on 4 vCPUs (AMD EPYC).", "VASP, OFR2 single point with band energies (1 atom, 14×14×14 k-mesh, bands at 198 k-points): 44 s on 4 vCPUs (Intel Xeon).", "Together these used 31 vCPU-minutes."]}}